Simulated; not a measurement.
{"formula": "BaZnBiAs", "space_group": "I4/mmm", "property": "Bader charges", "method": {"name": "r²SCAN+rVV10, with Bader's analysis of the density", "program": "our DFT code", "known_error": "In our tests on over 100 crystals, our DFT code's and VASP's mean charges of an element differed by 0.01 e in the median, and by about 0.3 e at most, in perchlorates, where our DFT code's match a calculation with all the electrons."}, "notes": ["A Bader charge is not an oxidation state: in a salt it's usually smaller, and in an alloy it also counts how the atoms share the space.", "Our own script averages the atoms' charges, and gives any maximum of the density on a bond between two like atoms of a non-metal or metalloid to those atoms.", "Electrons between the atoms, as in an electride, count as an atom's unless the density has a maximum there.", "The values leave out spin–orbit coupling."], "values": {"mean_charges_e": {"Ba": 1.28, "Zn": 0.45, "Bi": -0.53, "As": -1.2}, "mean_basin_volumes_Å3": {"Ba": 28.1, "Zn": 15.3, "Bi": 37.6, "As": 31.4}}, "structure": {"cell": {"a": 4.418, "c": 23.024}, "sites": [["Ba", "4e", 0, 0, 0.1262], ["Zn", "4d", 0, 0.5, 0.25], ["Bi", "4c", 0, 0.5, 0], ["As", "4e", 0, 0, 0.3103]], "relaxed_in": "r²SCAN+rVV10", "starting_structure": "a calculated one, made by putting other elements into a structure from the Materials Project or the Crystallography Open Database and relaxing it with the learned potential PET-OMat"}, "ground_state": {"method": "r²SCAN+rVV10", "program": "our DFT code", "energy_above_hull_meV_per_atom": 41, "magnetic_order": "none"}, "notes_on_the_results": {"notes": ["The remaining notes are on the crystal's structure and ground state.", "Spin–orbit coupling takes the ground state's density of states at the Fermi level from 0.12 to 0.17 per eV per atom."]}, "run_times": {"this_property": ["Our DFT code, r²SCAN+rVV10 single point with Bader charges (8 atoms, 512 k-points): 33 s on 4 vCPUs (AMD EPYC)."]}}